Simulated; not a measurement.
{"molecule": "Ta(NH2)4", "what": "How tetraamidotantalum ionises, takes up an electron and breaks into ions, in the gas", "formula": "H8N4Ta", "ligands": {"NH2": "amido"}, "about": "Each species is calculated as one molecule in vacuum, in its lowest form found. Molecules are chosen to fill series, and some have never been made.", "series": ["The ions of M(NH2)4, in the gas", "The ions of TaX4, in the gas", "The ions of TaF₄₋ₙ(NH2)ₙ, in the gas", "The ions of TaCl₄₋ₙ(NH2)ₙ, in the gas", "The ions of Ta(NH2)ₙ, in the gas", "Ions by the loss of NH2 from M(NH2)4, in the gas", "Ions by the loss of X from TaX4, in the gas", "Ions by the loss of NH2 from Ta(NH2)ₙ, in the gas"], "method": {"program": "PySCF 2.15.1, with density fitting. Our own code converges most of its orbitals, by direct minimisation, moves the atoms, and does some of its sums in a faster order.", "structures": "Relaxed in ωB97X-D3(BJ) and def2-TZVP (def2-SVP on C and H past 12 atoms), with core potentials beyond Kr, and with diffuse s and p functions for an anion. Differences of its forces gave the harmonic vibrations. Hirshfeld's charges and spins rest on spherical, spin-restricted Hartree–Fock atoms in their ground configurations, with fractional fillings.", "search": "A neutral's shapes, conformers and spins were searched with the learned potential OrbMol-v2, and then with DFT. Each ion was relaxed in its likely spins, first in def2-SVP, from the neutral's structure, from forms that the potential proposed and, with up to 8 atoms, from stretched and bent ones. It's the lowest form that any start reached, even if its bonds changed. Other isomers weren't searched for, and may lie lower.", "energies": "Differences of single points on those structures, with all electrons and scalar relativity (X2C), in x2c-TZVPPall with diffuse s, p and d functions (on H, x2c-TZVPall with a diffuse s). Each electronic state is the lowest found in ωB97X-D3(BJ), and the other methods start from it. Open shells are unrestricted, and so is a singlet where that was found to lower it. The main method is ωB97M-V, whose VV10 term is added after convergence, and B2GP-PLYP is a double hybrid. Each species has the spin that is lowest in ωB97M-V, unless all three other functionals put another lower. PBE0, and r²SCAN more so, tend to spread a hole or an extra electron too widely, which makes such ions too stable. An anion counts only if it holds its electron, in ωB97M-V and at its own structure, since the energy of one that doesn't depends on the basis.", "CCSD(T)": "On BHandHLYP's determinant of the same state, in x2c-QZVPPall with diffuse s to f functions (on H, x2c-TZVPPall with diffuse s and p). The empty orbitals are cut to the natural ones with fillings over about 10⁻⁴, and MP2 adds the rest. The valence is correlated, with the outer core of groups 1 to 12 and the filled d shell of groups 13 and 14. It isn't extrapolated to a complete basis.", "shared_terms": "Every method's value includes the same spin–orbit shift, from two-component X2C with Boettger's screening, in a split-valence basis, with 30% exact and 70% non-collinear Slater exchange, whose spin part is scaled where a transition metal's spin would otherwise change. In tests that scaling itself lowered a state by up to 0.14 eV (2% of an ionisation energy), and which states had it isn't recorded. The shift can also miss much of a degenerate level's lowering, which matters most in small radicals of heavy metals. Adiabatic values and thresholds are for 0 K, with the same unscaled zero-point energies. Vertical ones have none. An affinity is positive where the anion lies below the neutral.", "neutrals_whose_search_was_refined_in_PBE0-D3(BJ)_in_dft": ["Ta(NH2)4", "NH2"]}, "checks_against_measurements": ["On 24 measured vertical ionisation energies of transition metals' compounds (d⁰ and d¹⁰ halides and oxides, metallocenes and two carbonyls), ωB97M-V is off by a mean of 0.22 eV (2.3%), which passes the limit of 5% that was set beforehand, as do its trends. It had no case like this one, so this counts as unchecked.", "On 23 measured adiabatic ionisation energies of transition metals' compounds (small oxides, carbonyls, Cp compounds and three monofluorides), ωB97M-V is off by a mean of 0.22 eV (2.9%), which passes the limit of 5% that was set beforehand, as do its trends. It had no case like this one, so this counts as unchecked.", "On 36 measured adiabatic electron affinities of transition metals' compounds (mostly oxides and carbonyls, with only two halides), ωB97M-V is off by a mean of 0.20 eV (9.8%), which passes the limit of 12% that was set beforehand, as do its trends. It had no case like this one, so this counts as unchecked.", "On 14 measured vertical detachment energies (two thirds of them of metal halides' closed-shell anions), ωB97M-V is off by a mean of 0.13 eV (2.7%), but that is too few to judge. It gave no value for 1 more. Its mean signed error is -2.0%, and its largest is 0.22 eV. Its differences between related molecules are 17% off, and 5 of the 5 that are clearly not zero have the right sign. The other methods' mean errors are PBE0-D3(BJ) 11.1% on 14, r²SCAN-D4 15.0% on 14, B2GP-PLYP-D3(BJ) 5.4% on 14, CCSD(T) 1.2% on 14.", "On 16 measured thresholds of dissociative ionisation (of halomethanes, three hydrides and three carbonyls), ωB97M-V is off by a mean of 0.25 eV (2.1%), which passes the limit of 3% that was set beforehand, as do its trends. It had no case like this one, so this counts as unchecked.", "Vertical affinities and the other thresholds have no check of their own."], "check_of_the_search": "120 of these molecules, of up to 25 atoms, were drawn at random and calculated again from other starts, with twice the search. Of 63 main-group ones, 59 kept their ionisation energies and adiabatic affinity within 0.05 eV (about 0.5% of an ionisation energy), and in 1 a value changed by over 0.2 eV or only one search found the ion. Of 57 with a transition metal, 54 kept their ionisation energies and adiabatic affinity within 0.05 eV (about 0.5% of an ionisation energy), and in none a value changed by over 0.2 eV or only one search found the ion.", "check_in_a_second_code": "Psi4 1.11 repeated ωB97M-V's single points for 56 small molecules drawn at random, from its own first guess and with no search for the electronic state. Of 99 adiabatic ionisation energies and affinities, 88 agree within 0.02 eV (about 0.2% of an ionisation energy, or 1% of an affinity), and 9 differ by over 0.1 eV. In 8 of those Psi4's total energies are the higher, as they would be if it stopped in a higher state. The median difference is 0.3 meV. ", "doubts": ["Some of these results are doubtful; see the notes after them."], "ionisation": {"vertical_ionisation_energy": {"eV": {"ωB97M-V": 5.7, "PBE0-D3(BJ)": 5.65, "r²SCAN-D4": 5.51, "B2GP-PLYP-D3(BJ)": 5.55, "CCSD(T)": 5.63}, "agreement": "They agree on its sign, and span 0.19 eV (3% of ωB97M-V's).", "of_which_eV": {"spin–orbit": 0.01}}, "adiabatic_ionisation_energy": {"eV": {"ωB97M-V": 5.03, "PBE0-D3(BJ)": 4.94, "r²SCAN-D4": 4.82, "B2GP-PLYP-D3(BJ)": 4.91, "CCSD(T)": 5.02}, "agreement": "They agree on its sign, and span 0.21 eV (4% of ωB97M-V's).", "of_which_eV": {"zero-point": 0.02, "spin–orbit": -0.02}}, "the_ion's_relaxation_from_the_neutral's_structure_in_ωB97M-V_eV": -0.67, "the_orbital_that_is_emptied_in_ωB97M-V": {"percent_on": {"Ta 5d": 83, "H 1s": 13}, "rms_radius_Å": 1.5, "without_that_electron_it_is_a": "singlet"}}, "attachment": {"adiabatic_electron_affinity": {"eV": {"ωB97M-V": -0.25, "PBE0-D3(BJ)": -0.42, "r²SCAN-D4": -0.31, "B2GP-PLYP-D3(BJ)": -0.18, "CCSD(T)": 0.01}, "agreement": "They leave its sign open, as one is within 0.05 eV of zero, and span 0.43 eV (172% of ωB97M-V's).", "of_which_eV": {"zero-point": 0.08, "spin–orbit": -0.03}}, "anion's_vertical_detachment_energy": {"eV": {"ωB97M-V": 0.58, "PBE0-D3(BJ)": 0.43, "r²SCAN-D4": 0.37, "B2GP-PLYP-D3(BJ)": 0.58, "CCSD(T)": 0.68}, "agreement": "They agree on its sign, and span 0.31 eV (53% of ωB97M-V's).", "of_which_eV": {"spin–orbit": 0.02}}, "the_extra_electron's_orbital_in_the_relaxed_anion_in_ωB97M-V": {"percent_on": {"Ta 5d": 64, "Ta 6s": 31}, "rms_radius_Å": 1.9, "without_that_electron_it_is_a": "doublet"}, "notes": ["At the neutral's structure, Ta(NH2)4⁻ isn't bound in these calculations, so no vertical affinity is given.", "In ωB97M-V the anion lies above the neutral and a free electron, so it's at best metastable."]}, "breaking": {"a_threshold_is": "The least energy that an electron has to bring, for two parts at rest in their lowest forms. An ion can appear later than that, since no barrier or rate of breaking is calculated, and attachment happens only at the molecule's resonances, which aren't calculated either. A negative threshold means that the step gives out energy. To break a bond into neutrals or an ion pair, an electron usually has to excite the molecule first, which can take several eV more than the energy given. Only the breaks that are listed were calculated, and another, such as one within a ligand or the loss of H2 or HX, may need less.", "breaks": [{"parts": [{"species": "Ta(NH2)3", "name": "triamidotantalum", "spins": {"Ta(NH2)3": "singlet", "Ta(NH2)3⁺": "doublet", "Ta(NH2)3⁻": "doublet"}, "in_ωB97M-V_eV": {"adiabatic ionisation energy": 5.64, "adiabatic electron affinity": -0.11}}, {"species": "NH2", "name": "amino radical", "spins": {"NH2": "doublet", "NH2⁺": "triplet", "NH2⁻": "singlet"}, "in_ωB97M-V_eV": {"adiabatic ionisation energy": 11.11, "adiabatic electron affinity": 0.67}}], "thresholds": [{"bond dissociation energy at 0 K": "Ta(NH2)4 → Ta(NH2)3 + NH2", "eV": {"ωB97M-V": 3.97, "PBE0-D3(BJ)": 4.0, "r²SCAN-D4": 3.93, "B2GP-PLYP-D3(BJ)": 3.94, "CCSD(T)": 3.85}, "agreement": "They agree on its sign, and span 0.15 eV (4% of ωB97M-V's).", "of_which_eV": {"zero-point": -0.22, "spin–orbit": -0.05}}, {"dissociative ionisation": "e⁻ + Ta(NH2)4 → Ta(NH2)3⁺ + NH2 + 2 e⁻", "eV": {"ωB97M-V": 9.61, "PBE0-D3(BJ)": 9.43, "r²SCAN-D4": 9.27, "B2GP-PLYP-D3(BJ)": 9.52, "CCSD(T)": 9.54}, "agreement": "They agree on its sign, and span 0.34 eV (4% of ωB97M-V's).", "of_which_eV": {"zero-point": -0.14, "spin–orbit": -0.01}, "dissociation_energy_of_Ta(NH2)4⁺_into_these_in_ωB97M-V_eV": 4.58}, {"dissociative ionisation": "e⁻ + Ta(NH2)4 → Ta(NH2)3 + NH2⁺ + 2 e⁻", "eV": {"ωB97M-V": 15.08, "PBE0-D3(BJ)": 15.09, "r²SCAN-D4": 15.02, "B2GP-PLYP-D3(BJ)": 15.02, "CCSD(T)": 14.98}, "agreement": "They agree on its sign, and span 0.11 eV (1% of ωB97M-V's).", "of_which_eV": {"zero-point": -0.29, "spin–orbit": -0.05}, "dissociation_energy_of_Ta(NH2)4⁺_into_these_in_ωB97M-V_eV": 10.04}, {"dissociative attachment": "e⁻ + Ta(NH2)4 → Ta(NH2)3⁻ + NH2", "eV": {"ωB97M-V": 4.08, "PBE0-D3(BJ)": 3.96, "r²SCAN-D4": 3.89, "B2GP-PLYP-D3(BJ)": 4.13, "CCSD(T)": 3.8}, "agreement": "They agree on its sign, and span 0.33 eV (8% of ωB97M-V's).", "of_which_eV": {"zero-point": -0.24, "spin–orbit": 0.0}, "dissociation_energy_of_Ta(NH2)4⁻_into_these_in_ωB97M-V_eV": 3.83}, {"dissociative attachment": "e⁻ + Ta(NH2)4 → Ta(NH2)3 + NH2⁻", "eV": {"ωB97M-V": 3.3, "PBE0-D3(BJ)": 3.46, "r²SCAN-D4": 3.4, "B2GP-PLYP-D3(BJ)": 3.29, "CCSD(T)": 3.13}, "agreement": "They agree on its sign, and span 0.33 eV (10% of ωB97M-V's).", "of_which_eV": {"zero-point": -0.23, "spin–orbit": -0.05}, "dissociation_energy_of_Ta(NH2)4⁻_into_these_in_ωB97M-V_eV": 3.05}, {"ion pair": "e⁻ + Ta(NH2)4 → Ta(NH2)3⁺ + NH2⁻ + e⁻", "eV": {"ωB97M-V": 8.94, "PBE0-D3(BJ)": 8.89, "r²SCAN-D4": 8.73, "B2GP-PLYP-D3(BJ)": 8.87, "CCSD(T)": 8.82}, "agreement": "They agree on its sign, and span 0.21 eV (2% of ωB97M-V's).", "of_which_eV": {"zero-point": -0.15, "spin–orbit": -0.01}}]}], "notes": ["In ωB97M-V the lowest dissociative ionisation here is e⁻ + Ta(NH2)4 → Ta(NH2)3⁺ + NH2 + 2 e⁻, at 9.61 eV. It's the lowest in the other methods too.", "In ωB97M-V the lowest dissociative attachment here is e⁻ + Ta(NH2)4 → Ta(NH2)3 + NH2⁻, at 3.30 eV. It's the lowest in the other methods too."]}, "structures": [{"species": "Ta(NH2)4", "spin": "doublet", "⟨S²⟩_in_ωB97M-V": 0.75, "in_ωB97X-D3(BJ)": {"parts": [{"part": "Ta", "count": 1, "Hirshfeld_charge_e": 0.65, "Hirshfeld_spin": 0.8}, {"part": "NH2", "count": 4, "distances_Å": {"Ta–N": 2.0}, "Hirshfeld_charge_e": -0.16, "Hirshfeld_spin": 0.05}], "angles_degrees": {"N–Ta–N": [106, 108, 109, 114]}, "zero_point_energy_eV": 2.719, "atoms_Å": "Ta 0.000 0.000 0.000; N -1.775 -0.824 0.413; H -2.350 -1.332 -0.247; H -2.121 -0.998 1.349; N 1.527 -1.289 0.065; H 2.004 -1.587 0.908; H 1.785 -1.911 -0.692; N -0.050 0.707 -1.870; H 0.770 0.906 -2.430; H -0.856 1.133 -2.310; N 0.295 1.405 1.392; H 1.195 1.791 1.649; H -0.434 1.997 1.773"}}, {"species": "Ta(NH2)4⁺", "spin": "singlet", "spins_relaxed": ["singlet", "triplet"], "starts_relaxed": {"by the learned potential": 38, "by DFT": 3}, "in_ωB97X-D3(BJ)": {"parts": [{"part": "Ta", "count": 1, "Hirshfeld_charge_e": 0.94}, {"part": "NH2", "count": 4, "distances_Å": {"Ta–N": 1.939}, "Hirshfeld_charge_e": 0.02}], "angles_degrees": {"N–Ta–N": [109, 110]}, "zero_point_energy_eV": 2.743, "atoms_Å": "Ta 0.000 0.000 0.000; N -1.726 -0.836 0.287; H -1.883 -1.536 1.006; H -2.566 -0.715 -0.267; N 1.390 -1.341 0.166; H 1.293 -2.281 -0.208; H 2.263 -1.262 0.675; N 0.057 0.782 -1.773; H 0.551 0.428 -2.584; H -0.367 1.679 -1.991; N 0.276 1.395 1.318; H -0.253 1.548 2.170; H 0.957 2.139 1.195"}}, {"species": "Ta(NH2)4⁻", "spin": "singlet", "spins_relaxed": ["singlet", "triplet"], "electronic_energies_of_other_low_spins_over_this_one_eV": {"triplet": {"ωB97M-V": 0.4, "PBE0-D3(BJ)": 0.27, "r²SCAN-D4": 0.28, "B2GP-PLYP-D3(BJ)": 0.5}}, "starts_relaxed": {"by the learned potential": 68, "by DFT": 6}, "in_ωB97X-D3(BJ)": {"parts": [{"part": "Ta", "count": 1, "Hirshfeld_charge_e": 0.13}, {"part": "NH2", "count": 4, "distances_Å": {"Ta–N": 2.061}, "Hirshfeld_charge_e": -0.28}], "angles_degrees": {"N–Ta–N": [90, 180]}, "zero_point_energy_eV": 2.638, "atoms_Å": "Ta 0.000 0.000 0.000; N -1.221 -1.059 1.280; H -1.610 -1.973 1.093; H -1.523 -0.743 2.191; N 0.669 -1.769 -0.820; H 0.692 -2.661 -0.345; H 1.019 -1.878 -1.762; N 1.221 1.059 -1.280; H 2.081 0.713 -1.683; H 1.053 2.003 -1.600; N -0.671 1.767 0.822; H -0.147 2.630 0.857; H -1.575 1.903 1.255"}}], "notes_on_the_results": {"doubts": ["In the reference determinant of CCSD(T), Ta(NH2)3⁻ is a mixture of spins (⟨S²⟩ is 1.12, against 0.75 for a pure doublet), which makes CCSD(T) and B2GP-PLYP-D3(BJ) less sure."]}, "run_times": ["ωB97X-D3(BJ) relaxations of a neutral species, with its vibrations, and its single points in four functionals and with spin–orbit coupling, and its ions at that structure, its Hartree–Fock orbitals and its dipole in small fields, in PySCF (13 atoms): 841 s on 8 vCPUs (AMD EPYC).", "CCSD(T) in a quadruple-zeta basis, in PySCF, 10 runs (10 to 13 atoms): 224 to 2,495 s each on 16 vCPUs (AMD EPYC, Intel Xeon).", "search over the ions' shapes, conformers and spins, with the learned potential OrbMol-v2, 3 runs (3 to 13 atoms): 16 to 134 s each on 4 vCPUs (AMD EPYC).", "ωB97X-D3(BJ) relaxations of a cation, with its vibrations, and its single points in four functionals and with spin–orbit coupling, in PySCF (13 atoms): 735 s on 8 vCPUs (AMD EPYC).", "ωB97X-D3(BJ) relaxations of an anion, with its vibrations, and its single points in four functionals and with spin–orbit coupling, in PySCF (13 atoms): 1,597 s on 8 vCPUs (AMD EPYC).", "search over shapes, conformers and spins, with the learned potential OrbMol-v2 (10 atoms): 41 s on 4 vCPUs (AMD EPYC).", "ωB97X-D3(BJ) relaxations of a neutral species, with its vibrations, and its single points in four functionals and with spin–orbit coupling, and its ions at that structure, its Hartree–Fock orbitals and its dipole in small fields, in PySCF, 2 runs (3 to 10 atoms): 36 to 1,066 s each on 4 vCPUs (AMD EPYC).", "ωB97X-D3(BJ) relaxations of a cation, with its vibrations, and its single points in four functionals and with spin–orbit coupling, in PySCF, 2 runs (3 to 10 atoms): 22 to 743 s each on 4 vCPUs (AMD EPYC).", "ωB97X-D3(BJ) relaxations of an anion, with its vibrations, and its single points in four functionals and with spin–orbit coupling, in PySCF, 2 runs (3 to 10 atoms): 26 to 1,378 s each on 4 vCPUs (AMD EPYC).", "CCSD(T) in a quadruple-zeta basis, in PySCF, 3 runs (3 atoms): 9 to 10 s each on 4 vCPUs (AMD EPYC)."]}